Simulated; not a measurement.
{"formula": "ScNiPdPt", "space_group": "Pmmm", "property": "relaxed structure and formation energy", "method": {"name": "r²SCAN", "program": "our DFT code", "known_error": "On magnetic metals in our tests, it missed measured formation enthalpies by 0.08 eV per atom and volumes by 2% on average. Its competing phases and elements may have used any of our builds. Put on one zero, their energies agreed within 0.13 meV per atom in nine of ten, but about one magnetic run in fifty ended in another state."}, "notes": ["A learned potential took the relaxation's first steps, and DFT finished it. No distortion of lower symmetry was looked for, except any that an order of spins or orbitals brings, so the crystal may be unstable against one.", "The values with spin–orbit coupling rest on a further run, with no atom moved and the spins started along c. All the others leave it out. In our tests on six compounds, our DFT code and VASP differed by 0.01 eV per atom on average in the coupling's effect on the formation energy.", "The hull is built from a list of measured and predicted phases of these elements, in the same method. Most of those were relaxed by a learned potential and then loosely by DFT, which in a few left the potential's cell as it was.", "In our tests the cohesive energies of 22 transition metals missed by 0.4 eV per atom on average, and a compound carries its elements' errors in proportion.", "The states at the Fermi level are averaged over about 0.1 eV.", "Our list of phases has no other structure of this formula, so none was compared.", "r²SCAN can give a metal moments that are too large, or that the real one lacks, and can choose the wrong order."], "values": {"formation_energy_eV_per_atom": -0.808, "energy_above_hull_meV_per_atom": 21, "cohesive_energy_eV_per_atom": 5.42, "band_gap_eV": 0.0, "states_at_fermi_level_per_eV_per_atom": 0.72, "unenhanced_sommerfeld_coefficient_mJ_per_K2_per_mol_of_atoms": 1.71, "density_g_per_cm3": 11.44, "volume_Å3_per_atom": 14.7, "magnetic_order": "ferromagnetic", "kind_of_order_is_decided_in_this_method": true, "net_moment_μB_per_formula_unit": 0.55, "formation_energy_with_spin_orbit_eV_per_atom": -0.796, "band_gap_with_spin_orbit_eV": 0.0, "states_at_fermi_level_with_spin_orbit_per_eV_per_atom": 0.71, "dimensions_of_bonding": 3, "is_polar": false, "nearest_neighbours_Å": {"Ni–Pt": 2.73, "Sc–Pd": 2.73}, "neighbours": {"Sc": "4 Pd at 2.73 Å, 4 Pt at 2.74 Å and 4 Ni at 2.79 Å [cuboctahedron]", "Ni": "4 Pt at 2.73 Å, 4 Pd at 2.74 Å and 4 Sc at 2.79 Å [cuboctahedron]", "Pd": "4 Sc at 2.73 Å, 4 Ni at 2.74 Å and 4 Pt at 2.79 Å [cuboctahedron]", "Pt": "4 Ni at 2.73 Å, 4 Sc at 2.74 Å and 4 Pd at 2.79 Å [cuboctahedron]"}, "shortest_distances_of_other_pairs_Å": {"Sc–Sc": 3.78, "Ni–Ni": 3.78, "Pd–Pd": 3.78, "Pt–Pt": 3.78}, "lowest_mixture_of_other_formulas": [{"formula": "Sc2NiPt3", "space_group": "Cmmm", "share_of_atoms": 0.5, "formation_energy_eV_per_atom": -1.08, "structure_is_by_analogy": true}, {"formula": "ScPd3", "space_group": "Pm-3m", "share_of_atoms": 0.333, "formation_energy_eV_per_atom": -0.867, "structure_is_from": "the Materials Project"}, {"formula": "Ni", "share_of_atoms": 0.167}], "energy_above_that_mixture_meV_per_atom": 21}, "structure": {"cell": {"a": 3.785, "b": 3.933, "c": 3.95}, "sites": [["Sc", "1a", 0, 0, 0], ["Ni", "1g", 0, 0.5, 0.5], ["Pd", "1f", 0.5, 0.5, 0], ["Pt", "1d", 0.5, 0, 0.5]], "relaxed_in": "r²SCAN", "before_relaxation": {"source": "a calculated one from the Alexandria database", "space_group": "Pmmm", "cell": {"a": 3.836, "b": 3.959, "c": 3.981}, "sites": [["Sc", "1a", 0, 0, 0], ["Ni", "1g", 0, 0.5, 0.5], ["Pd", "1f", 0.5, 0.5, 0], ["Pt", "1d", 0.5, 0, 0.5]]}}, "notes_on_the_results": {"notes": ["The formation energy is relative to hcp Sc (ferromagnetic in r²SCAN, unlike the real metal; the moments lower that metal by about 40 meV per Sc atom), ferromagnetic fcc Ni, fcc Pd (ferromagnetic in r²SCAN, unlike the real metal; the moments lower that metal by about 10 meV per Pd atom) and fcc Pt."]}, "run_times": {"relaxation_and_ground_state": ["The learned potential PET-OMat, first guess at the structure, which DFT may not use (4 atoms): 11 s on 4 vCPUs (AMD EPYC).", "Our DFT code, r²SCAN single point, 14 runs: from 6 s (4 atoms, 588 k-points, light settings) to 23 s (8 atoms, 7×7×7 k-mesh, spin-polarised, light settings) on 4 vCPUs (AMD EPYC), summing to 3.2 min.", "Our DFT code, r²SCAN single point, 3 runs (spin-polarised): from 16 s (16 atoms, 160 k-points, light settings) to 70 s (16 atoms, 864 k-points) on 16 vCPUs (AMD EPYC), summing to 1.9 min.", "Our DFT code, r²SCAN relaxation, 4 runs (spin-polarised): from 10 s (4 atoms, 640 k-points, 5 steps) to 90 s (16 atoms, 864 k-points, 4 steps) on 16 vCPUs (AMD EPYC), summing to 2.3 min.", "Our DFT code, r²SCAN single point, 2 runs (8 atoms, spin-polarised, light settings): 26 s (294 k-points) and 43 s (320 k-points) on 4 vCPUs (AMD EPYC).", "Our DFT code, r²SCAN single point with band energies (4 atoms, 3,456 k-points, bands at 576 k-points, spin-polarised): 18 s on 16 vCPUs (AMD EPYC).", "Our DFT code, r²SCAN single point with density of states (4 atoms, 2,304 k-points, spin-polarised): 17 s on 16 vCPUs (AMD EPYC).", "Our DFT code, r²SCAN+SOC single point with density of states (4 atoms, 2,304 k-points): 40 s on 16 vCPUs (AMD EPYC).", "Together these used 1.8 vCPU-hours."]}}